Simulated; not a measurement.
{"formula": "GaAl2Sb3", "space_group": "Cc", "property": "Seebeck coefficient against doping and temperature", "of": {"carriers": "electrons"}, "method": {"name": "Boltzmann equation at a constant relaxation time, on r²SCAN's bands with spin–orbit coupling and without rVV10", "program": "The DFT code and BoltzTraP2 26.3.1"}, "notes": ["BoltzTraP2 interpolated the bands from 721 k-points that symmetry leaves distinct, and misses further points near the edges by about 2 meV.", "Each mass is that of one parabolic band with as many electrons and the same conductivity or Seebeck coefficient. Those are of the electrons alone, and count the undoped crystal's own among them.", "The values without an axis are for grains of all orientations side by side. In so low a symmetry the axes are the conductivity's principal ones, which are found anew at each doping and temperature.", "While one sign of carrier conducts, the coefficient depends on how the relaxation time changes with energy, and not on its length. The second set of values has scattering in proportion to the density of states, which in doped crystals missed measurements by more, nearly always falling short, and sometimes had the wrong sign.", "The highest power factor is sought among the dopings of 10¹⁷ to 10²¹ per cm³ that give the coefficient the carriers' own sign, and leave the Fermi level within 0.5 eV of the gap.", "Doping only moves the Fermi level in the static crystal's bands, which is crude at 10²¹ per cm³. Phonon drag and polarons are left out, and whether the crystal can be so doped or so heated isn't calculated.", "The remaining notes are on the crystal's structure and ground state.", "The gap in r²SCAN+rVV10 is typically 20 to 30% too narrow, by our tests.", "With spin–orbit coupling a gap in r²SCAN+rVV10 is usually too narrow, so it needn't be nearer the real one than the gap without."], "caution": "Some of these results are doubtful; see the notes after them.", "structure": {"cell": {"a": 7.518, "b": 13.024, "c": 7.519, "beta": 109.38}, "sites": [["Ga", "4a", 0, 0.0828, 0], ["Al", "4a", -0.0003, 0.2496, 0.5], ["Al", "4a", 0.0005, 0.4165, 1.0003], ["Sb", "4a", 0.1244, 0.0826, 0.3736], ["Sb", "4a", 0.1244, 0.2489, 0.8752], ["Sb", "4a", 0.1266, 0.4166, 0.3756]], "relaxed_in": "r²SCAN+rVV10", "starting_structure": "a calculated one from the Alexandria database"}, "values": {"net_doping_per_cm3": [1e+18, 1e+19, 1e+20, 1e+21], "seebeck_coefficient_microvolt_per_K": {"300 K": [-553, -356, -170, -48], "600 K": [-641, -444, -250, -91], "900 K": [-672, -496, -300, -125]}, "seebeck_coefficient_with_scattering_by_density_of_states_microvolt_per_K": {"300 K": [-473, -282, -124, -22], "600 K": [-584, -387, -199, -53], "900 K": [-558, -441, -248, -81]}, "seebeck_coefficient_by_axis_microvolt_per_K": {"best conducting": {"300 K": [-552, -355, -170, -46], "600 K": [-642, -444, -251, -89], "900 K": [-677, -496, -300, -124]}, "second": {"300 K": [-555, -358, -167, -51], "600 K": [-637, -439, -245, -96], "900 K": [-674, -500, -305, -130]}, "third": {"300 K": [-554, -357, -172, -47], "600 K": [-644, -446, -253, -89], "900 K": [-665, -491, -296, -122]}}, "conductivity_over_relaxation_time_1e18_per_ohm_m_s": {"300 K": [0.1, 1.0, 9.8, 72], "600 K": [0.088, 0.88, 8.6, 70], "900 K": [0.081, 0.78, 7.7, 66]}, "conductivity_over_relaxation_time_by_axis_1e18_per_ohm_m_s": {"best conducting": {"300 K": [0.13, 1.3, 12, 91], "600 K": [0.11, 1.1, 11, 87], "900 K": [0.1, 0.97, 9.5, 82]}, "second": {"300 K": [0.094, 0.93, 8.8, 65], "600 K": [0.079, 0.78, 7.5, 63], "900 K": [0.072, 0.69, 6.8, 61]}, "third": {"300 K": [0.089, 0.89, 8.4, 62], "600 K": [0.077, 0.77, 7.5, 59], "900 K": [0.07, 0.68, 6.6, 56]}}, "undoped_seebeck_coefficient_microvolt_per_K": {"600 K": -172, "900 K": -121}, "undoped_seebeck_coefficient_with_scattering_by_density_of_states_microvolt_per_K": {"600 K": 561, "900 K": 374}, "undoped_seebeck_coefficient_by_axis_microvolt_per_K": {"best conducting": {"600 K": -307, "900 K": -216}, "second": {"600 K": -76, "900 K": -67}, "third": {"600 K": -109, "900 K": -62}}, "undoped_conductivity_over_relaxation_time_1e18_per_ohm_m_s": {"600 K": 0.00029, "900 K": 0.018}, "undoped_conductivity_over_relaxation_time_by_axis_1e18_per_ohm_m_s": {"best conducting": {"600 K": 0.00033, "900 K": 0.02}, "second": {"600 K": 0.00028, "900 K": 0.017}, "third": {"600 K": 0.00027, "900 K": 0.017}}, "undoped_carriers_of_each_sign_per_cm3": {"600 K": 1800000000000000.0, "900 K": 1.2e+17}, "fermi_level_above_the_conduction_band_bottom_eV": {"300 K": [-0.09, -0.03, 0.04, 0.21], "600 K": [-0.25, -0.13, 0.0, 0.2], "900 K": [-0.43, -0.26, -0.07, 0.17]}, "conductivity_mass_in_electron_masses": {"300 K": [0.27, 0.27, 0.29, 0.39], "600 K": [0.32, 0.32, 0.33, 0.4], "900 K": [0.36, 0.36, 0.37, 0.43]}, "seebeck_mass_in_electron_masses": {"300 K": [1.6, 1.6, 1.6, 1.6], "600 K": [1.6, 1.6, 1.6, 1.6], "900 K": [1.6, 1.6, 1.6, 1.6]}, "highest_power_factor_over_relaxation_time_1e10_W_per_m_K2_s": {"300 K": 28, "600 K": 66, "900 K": 110}, "doping_at_that_power_factor_per_cm3": {"300 K": 1e+20, "600 K": 4e+20, "900 K": 6e+20}, "seebeck_coefficient_at_that_power_factor_microvolt_per_K": {"300 K": -156, "600 K": -151, "900 K": -156}, "gap_of_these_bands_eV": 1.08}, "ground_state": {"method": "r²SCAN+rVV10", "program": "dft", "energy_above_hull_meV_per_atom": 3, "magnetic_order": "none"}, "notes_on_the_results": {"notes": ["The undoped crystal's own electrons and holes change the coefficient by 10 μV/K or more up to 10¹⁸ per cm³ at 900 K, and the second set's often at heavier doping and lower temperature too. Those values hang on the gap, and on giving electrons and holes the same relaxation time. r²SCAN usually makes a gap too narrow. HSE06 gives these bands a gap of 1.35 eV.", "The bands have a gap of 1.08 eV, against a gap of 1.29 eV without spin–orbit coupling.", "Within 0.3 eV of their bottom, the conduction bands have minima at a point near k = (0.35, 0.98, −0.35) (2 valleys, shared by 2 bands), at the zone-boundary point k = (0, 1, 0) (one valley), at Γ (one valley, 0.01 eV higher), at a point near k = (0.6, 0.2, −0.42) (2 valleys, with one spin, 0.03 eV higher) and further off at other points. Here k is in the reciprocal axes of the conventional cell. Valleys with a barrier of under 15 meV between them count as one. Where the coupling parts the spins, a valley that is named for a point may lie beside it.", "The undoped values hang on the gap, and the coefficient above all on the assumption that electrons and holes have the same relaxation time. At 600 and 900 K the two sets disagree even in its sign, so the bands alone don't settle it. At 600 K they hold only for a perfect crystal, since a real one's defects can outnumber so few carriers. At 600 K the coefficient can be tens of μV/K off, since the sums count no state over 18 kT from the Fermi level. At 300 K the gap is too wide for the sums to give them."], "on_the_method": {"known_error": "In our only tests with gaps over 1 eV in r²SCAN, on three oxides and TiCoSb, whose gaps reach 2.2 eV, it fell short of all 14 measured coefficients, typically by a third."}}, "run_times": {"this_property": ["r²SCAN single point, 2 runs (12 atoms): 10 s (3×3×3 k-mesh) and 43 s (5×5×5 k-mesh) on 4 vCPUs.", "r²SCAN single point with band energies (12 atoms, 3×3×3 k-mesh, bands at 76 k-points): 12 s on 16 vCPUs (Intel Xeon).", "r²SCAN single point with band energies, 3 runs (12 atoms, 3×3×3 k-mesh): from 11 s (bands at 9 k-points) to 19 s (bands at 28 k-points) on 4 vCPUs (AMD EPYC), summing to 47 s.", "r²SCAN+SOC single point with band energies, 4 runs (12 atoms, 3×3×3 k-mesh): from 33 s (bands at 39 k-points) to 2.9 min (bands at 244 k-points) on 16 vCPUs (AMD EPYC), summing to 8.8 min.", "BoltzTraP2, band interpolation and Boltzmann transport (12 atoms, 22 bands, 721 irreducible k-points): 37 s on 4 vCPUs (AMD EPYC).", "BoltzTraP2, band interpolation and search for valleys (12 atoms, 22 bands, 721 irreducible k-points): 28 s on 4 vCPUs (AMD EPYC).", "Together these used 2.6 vCPU-hours."]}}